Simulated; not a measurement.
{"formula": "CaMnTeO6", "space_group": "P-31c", "property": "altermagnetism and spin splitting", "method": {"name": "r²SCAN+U (U = 1.7 eV on Mn)", "program": "dft", "known_error": "Its classing of a given order agreed with a second analysis for all 137 antiferromagnets in our tests, so it is as sure as the calculated order and structure."}, "notes": ["These values belong to the calculated collinear order, which may well not be the real one, and another order would have others.", "The values leave out spin–orbit coupling.", "The remaining notes are on the crystal's structure and ground state.", "In our tests on oxides, the gap in r²SCAN with a U missed measured ones by 0.5 eV on average, and was about as often too wide as too narrow.", "r²SCAN+U can choose the wrong magnetic order, or give one to a crystal that really has none."], "values": {"is_altermagnet": false, "largest_spin_moment_within_a_sphere_μB": 2.61}, "structure": {"cell": {"a": 5.051, "c": 10.109}, "sites": [["Ca", "2b", 0, 0, 0], ["Mn", "2c", "1/3", "2/3", 0.25], ["Te", "2d", "2/3", "1/3", 0.25], ["O", "12i", 0.0032, 0.3733, 0.145]], "relaxed_in": "r²SCAN+U (U = 1.7 eV on Mn)", "starting_structure": "a calculated one from the Alexandria database"}, "ground_state": {"method": "r²SCAN+U", "program": "dft", "energy_above_hull_meV_per_atom": 0, "magnetic_order": "antiferromagnetic"}, "notes_on_the_results": {"notes": ["In the calculated order, spins are opposed in 2/3 of the Mn–Mn pairs at 5.05 Å and in 1/3 at 5.84 Å. The real crystal's pattern can be another.", "It isn't an altermagnet, since a translation takes one spin's atoms to the other's, which makes the two spins' bands the same at every k-point. None of the orders that were searched is one."]}}